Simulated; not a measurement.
{"formula": "Ba7Pt2Au2In", "space_group": "I4/mmm", "property": "magnetic ground state among collinear orders", "method": {"name": "r²SCAN", "program": "dft", "known_error": "On metals with no moment on V to Ni or in an f shell in our tests, it told rightly whether a magnet has a net moment or is an antiferromagnet in 4 of 7, gave moments to 7 of 18 that have no magnetic order, and made weak magnets' moments several times too large. Its competing phases and elements may have used any of our builds. Put on one zero, their energies agreed within 0.13 meV per atom in nine of ten, but about one magnetic run in fifty ended in another state."}, "notes": ["The moments are spins alone, and a site's is that within a sphere whose radius is about 0.4 of its atom's shortest bond.", "The values with spin–orbit coupling rest on a further run, with no atom moved and the spins started along c. All the others leave it out.", "r²SCAN can give a metal moments that are too large, or that the real one lacks, and can choose the wrong order."], "caution": "Some of these results are doubtful; see the notes after them.", "values": {"magnetic_order": "antiferromagnetic", "kind_of_order_is_decided_in_this_method": true, "net_moment_μB_per_formula_unit": 0.0, "site_moments_μB": {"In": [0.5, -0.5]}, "with_spin_orbit": {"sizes_of_spin_moments_μB": {"In": 0.5}}, "without_it_on_the_same_k_points": {"sizes_of_spin_moments_μB": {"In": 0.5}}, "list_of_orders": [{"order": "the ground state's order (spins opposed in none of the In–In pairs at 6.38 Å and all at 13.31 Å)", "energy_meV_per_magnetic_atom": -58}, {"order": "parallel spins", "energy_meV_per_magnetic_atom": 0}, {"order": "spins opposed in half of the In–In pairs at 6.38 Å and half at 13.31 Å (0.3 μB on In)", "energy_meV_per_magnetic_atom": 17.7}, {"order": "no moments", "energy_meV_per_magnetic_atom": 28}]}, "structure": {"cell": {"a": 6.377, "c": 24.999}, "sites": [["Ba", "2a", 0, 0, 0], ["Ba", "4e", 0, 0, 0.2414], ["Ba", "8g", 0, 0.5, 0.1119], ["Pt", "4e", 0, 0, 0.1186], ["Au", "4d", 0, 0.5, 0.25], ["In", "2b", 0, 0, 0.5]], "relaxed_in": "r²SCAN", "starting_structure": "a calculated one from the Alexandria database"}, "ground_state": {"method": "r²SCAN", "program": "dft", "energy_above_hull_meV_per_atom": 87}, "notes_on_the_results": {"notes": ["By their coarse meshes of k-points, the list's energies can be several meV off.", "The crystal's relaxation began in space group Imm2 with 12 atoms in the primitive cell, and ended within 0.03 Å of the higher symmetry of space group I4/mmm.", "Spins are parallel out to 12.75 Å, and opposed in all of the In–In pairs at 13.29 Å and in none at 14.26 Å. The spins form alternating (001) layers, 12.5 Å apart. With its spins parallel, the net moment is 0.29 μB per formula unit, which counts the spin outside the spheres too.", "This is the lowest state found from five collinear starts. The list's distances and energies, per In, are from rougher runs with fewer k-points, on the structure relaxed from parallel spins. With the two compared states relaxed and with the full k-points, this state lies 17.2 meV per In below parallel spins.", "The list's differences are far larger than the final runs', so its states probably have other fillings of the orbitals, and those differences aren't couplings of the spins."]}}